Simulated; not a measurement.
{"formula": "Na3PtO4", "space_group": "P2/c", "property": "magnetic ground state among collinear orders", "method": {"name": "r²SCAN", "program": "dft", "known_error": "On insulators without a U in our tests, it told rightly whether a magnet has a net moment or is an antiferromagnet in 124 of 135, missed measured ordered moments by 0.4 μB on average, and gave an order to 9 of 22 that really have none. Its competing phases and elements may have used any of our builds. Put on one zero, their energies agreed within 0.13 meV per atom in nine of ten, but about one magnetic run in fifty ended in another state."}, "notes": ["The moments are spins alone, and a site's is that within a sphere whose radius is about 0.4 of its atom's shortest bond.", "A label such as O1 counts that element's sites, in the structure's order.", "The values with spin–orbit coupling rest on a further run, with no atom moved and the spins started along c. All the others leave it out.", "The ground state's band edges weren't searched for again with spin–orbit coupling, so its gap with that may be too wide. The ground state's two gaps alone don't show whether spin–orbit coupling has inverted the bands."], "caution": "Some of these results are doubtful; see the notes after them.", "values": {"magnetic_order": "antiferromagnetic", "kind_of_order_is_decided_in_this_method": true, "net_moment_μB_per_formula_unit": 0.0, "site_moments_μB": {"Pt": [0.28, -0.28], "O1": [0.18, -0.18], "O2": [0.05, -0.05]}, "with_spin_orbit": {"sizes_of_spin_moments_μB": {"Pt": 0.22, "O": 0.1}}, "without_it_on_the_same_k_points": {"sizes_of_spin_moments_μB": {"Pt": 0.28, "O": {"from": 0.05, "to": 0.18}}}, "list_of_orders": [{"order": "the ground state's order (spins opposed in all of the Pt–Pt pairs at 3.14 Å, none at 5.58 Å and all at 5.63 Å)", "energy_meV_per_magnetic_atom": -2.8}, {"order": "spins opposed in half of the Pt–Pt pairs at 3.14 Å, half at 5.58 Å and none at 5.63 Å", "energy_meV_per_magnetic_atom": -2.1}, {"order": "spins opposed in none of the Pt–Pt pairs at 3.14 Å, all at 5.58 Å and all at 5.63 Å", "energy_meV_per_magnetic_atom": -2.0}, {"order": "spins opposed in none of the Pt–Pt pairs at 3.14 Å, half at 5.58 Å and all at 5.63 Å", "energy_meV_per_magnetic_atom": -1.3}, {"order": "parallel spins", "energy_meV_per_magnetic_atom": 0}]}, "structure": {"cell": {"a": 5.626, "b": 6.41, "c": 5.473, "beta": 109.66}, "sites": [["Na", "2e", 0, 0.1163, 0.25], ["Na", "2e", 0, 0.6176, 0.25], ["Na", "2f", 0.5, 0.8859, 0.25], ["Pt", "2f", 0.5, 0.3796, 0.25], ["O", "4g", 0.2768, 0.1695, 0.0329], ["O", "4g", 0.3008, 0.3926, 0.5022]], "relaxed_in": "r²SCAN", "starting_structure": "a calculated one from the Alexandria database"}, "ground_state": {"method": "r²SCAN", "program": "dft", "energy_above_hull_meV_per_atom": 8}, "notes_on_the_results": {"notes": ["By their coarse meshes of k-points, the list's energies can be several meV off.", "Spins are opposed in all of the Pt–Pt pairs at 3.14 Å. The spins form alternating (1 1 −2) layers, 2.5 Å apart.", "This is the lowest state found from 13 collinear starts. The list's distances and energies, per Pt, are from rougher runs with fewer k-points, on the structure relaxed from parallel spins. With the two compared states relaxed and with the full k-points, this state lies 2.9 meV per Pt below parallel spins. The list leaves out further states, from +2.5 up.", "In r²SCAN, a gap as narrow as this crystal's is often half the real one, or less."]}}